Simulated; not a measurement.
{"formula": "PdSe2", "space_group": "Pbca", "property": "the phonon spectrum, its stability, and the vibrational entropy and zero-point energy", "method": {"name": "harmonic phonons, starting from the crystal as relaxed in r²SCAN+rVV10", "program": "dft", "settings": {"functional": "PBEsol"}, "run_in": "PBEsol", "as_run": ["The crystal was first relaxed again in that method, from 21.87 to 19.40 Å³ per atom (11% less than in r²SCAN+rVV10) and space group Pa-3. That method has no dispersion forces, so the low modes that move whole layers, chains or molecules are unsure.", "In PBEsol the crystal relaxed again into space group Pa-3, with a volume 11% smaller than its ground state's. So a difference from a value for the ground state's structure may be partly the structure's."], "by_quantity": ["standard entropy: PBEsol, harmonic, at 298 K, on the crystal relaxed again in that; relaxed again into space group Pa-3, with a volume 11% smaller than its ground state's", "heat capacity: PBEsol, harmonic, at constant volume, at 298 K, on the crystal relaxed again in that; relaxed again into space group Pa-3, with a volume 11% smaller than its ground state's", "highest phonon at Γ without LO–TO splitting: PBEsol, harmonic, on the crystal relaxed again in that; relaxed again into space group Pa-3, with a volume 11% smaller than its ground state's"], "in_general": "Force constants come from frozen waves, after relaxing the crystal again if the functional is another, and the LO–TO splitting from Born charges. Anharmonicity is left out, so a structure that heat keeps stable can have imaginary modes. Soft modes depend strongly on the cell, and therefore on the functional. Nine in ten simple crystals' entropies lie within 6% of measured ones (76 tests; CRC Handbook; Robie and Hemingway, 1995). The DFT code gives the forces and Born charges. Our own scripts find the force constants and frequencies at the calculated wavevectors. phonopy interpolates between them, and the scripts sum over its modes."}, "notes": ["Dispersion: every mode's frequency in cm⁻¹ along three lines from Γ, in the reciprocal axes of the conventional cell, up to the wave that doubles the primitive cell. A point with * is interpolated."], "caution": "Some of these results are doubtful; see the notes after them.", "structure": {"cell": {"a": 5.772, "b": 5.898, "c": 7.707}, "sites": [["Pd", "4a", 0, 0, 0], ["Se", "8c", 0.1116, 0.1186, 0.4063]], "relaxed_in": "r²SCAN+rVV10", "starting_structure": "a measured one from the Crystallography Open Database"}, "values": {"has_no_imaginary_phonon_by_PBEsol": "True (relaxed again into space group Pa-3, with a volume 11% smaller than its ground state's)", "lowest_optical_phonon_at_Γ_(negative_if_imaginary)_by_PBEsol_in_cm⁻¹": "64 (relaxed again into space group Pa-3, with a volume 11% smaller than its ground state's)", "highest_phonon_at_Γ_without_the_LO_shift_by_PBEsol_in_cm⁻¹": "197 (relaxed again into space group Pa-3, with a volume 11% smaller than its ground state's)", "lowest_phonon_among_the_waves_that_double_the_cell_(negative_if_imaginary)_by_PBEsol_in_cm⁻¹": "45 (relaxed again into space group Pa-3, with a volume 11% smaller than its ground state's)", "most_imaginary_phonon_(negative_or_0_if_there_is_none)_by_PBEsol_in_cm⁻¹": "0 (relaxed again into space group Pa-3, with a volume 11% smaller than its ground state's)", "top_of_the_phonon_spectrum_by_PBEsol_in_cm⁻¹": "199 (relaxed again into space group Pa-3, with a volume 11% smaller than its ground state's)", "mean_phonon_frequency_by_PBEsol_in_cm⁻¹": "131 (relaxed again into space group Pa-3, with a volume 11% smaller than its ground state's)", "ratio_of_the_lowest_phonon_gap's_upper_edge_to_its_lower_(1_if_there_is_no_gap)_by_PBEsol": "1 (relaxed again into space group Pa-3, with a volume 11% smaller than its ground state's)", "zero-point_energy_by_PBEsol_in_meV_per_atom": "24.4 (relaxed again into space group Pa-3, with a volume 11% smaller than its ground state's)", "vibrational_entropy_at_298_K_by_PBEsol_in_J/(K·mol_of_atoms)": "38.8 (relaxed again into space group Pa-3, with a volume 11% smaller than its ground state's)", "harmonic_heat_capacity_at_298_K_by_PBEsol_in_J/(K·mol_of_atoms)": "24.0 (relaxed again into space group Pa-3, with a volume 11% smaller than its ground state's)"}, "notes_on_the_results": {"notes": ["Harmonic phonons with PBEsol, by frozen waves at 4 distinct wavevectors, interpolated by phonopy from a superlattice that is at least 12 Å across. The crystal was first relaxed again in that method, from 21.87 to 19.40 Å³ per atom (11% less than in r²SCAN+rVV10) and space group Pa-3. That method has no dispersion forces, so the low modes that move whole layers, chains or molecules are unsure. The electrons are smeared by 0.15 eV, which weakens any anomaly that comes from the Fermi surface.", "Structure in PBEsol: {\"group\": \"Pa-3\", \"cell\": {\"a\": 6.151}, \"sites\": [[\"Pd\", \"4a\", 0, 0, 0], [\"Se\", \"8c\", 0.3851, 0.3851, 0.3851]]} Neighbours: Pd has 6 Se at 2.57 Å [PdSe₆ octahedron, angles 86 to 94°]. Se has 1 Se at 2.45 Å and 3 Pd at 2.57 Å.", "Stability: no mode is imaginary at the wavevectors that were calculated, and the interpolation finds none between them, though it can miss a weak instability to a uniform strain.", "At Γ the optical modes are at 64 (×3), 77 (×2), 78 (×3), 79, 131 (×3), 142 (×2), 146, 149 (×3), 153, 159 (×3), 176 (×3), 177 (×2), 184 (×3) and 197 (×3) cm⁻¹. The whole spectrum's top is 199 cm⁻¹.", "On the zone's boundary, where a wave doubles the cell, the lowest mode at each point is 45 cm⁻¹ at X, 62 cm⁻¹ at M and 82 cm⁻¹ at R. The softest has 65% of its kinetic energy on Se and 35% on Pd, and moves the atoms mostly across the wavevector. Se moves furthest.", "The spectrum has no gap wider than 6 cm⁻¹.", "The mean frequency is 131 cm⁻¹. By element it is 118 for Pd and 138 for Se. At 298 K the root-mean-square displacement along one axis is 0.094 Å for Pd and 0.097 Å for Se. The displacements are rough, since they rest on long waves that slide layers, chains or molecules past one another.", "The zero-point energy is 24.4 meV per atom, and the vibrational free energy, with it, is −40 meV per atom at 298 K, −191 at 600 K and −452 at 1000 K. At 298 K the entropy is 38.8 and the heat capacity at constant volume 24.0 J/(K·mol of atoms), which is 96% of 3R. These leave out anharmonicity, thermal expansion and the electrons' part.", "Along (ζ, 0, 0), ζ = 0: 0 (×3), 64 (×3), 77 (×2), 78 (×3), 79, 131 (×3), 142 (×2), 146, 149 (×3), 153, 159 (×3), 176 (×3), 177 (×2), 184 (×3), 197 (×3); ζ = 1/4*: 25, 26, 56, 58, 65, 68, 74, 77, 78, 80, 83, 87, 117, 127, 128, 136, 140, 144, 152, 153, 158, 162, 163, 163, 169, 169, 175, 175, 175, 178, 183, 183, 185, 198, 198, 198; ζ = 1/2: 45 (×2), 49 (×2), 68 (×2), 81 (×2), 91 (×2), 99 (×2), 110 (×2), 117 (×2), 144 (×2), 157 (×2), 165 (×2), 167 (×2), 168 (×2), 173 (×2), 176 (×2), 186 (×2), 192 (×2), 199 (×2).", "Along (ζ, ζ, 0), ζ = 0: as above; ζ = 1/4*: 34, 44, 58, 70, 70, 73, 73, 73, 76, 82, 84, 90, 116, 116, 126, 128, 136, 141, 151, 153, 158, 162, 164, 166, 167, 172, 172, 176, 177, 180, 181, 183 (×2), 197, 198, 198; ζ = 1/2: 62 (×4), 77 (×4), 92 (×4), 109 (×4), 130 (×4), 161 (×4), 174 (×4), 178 (×4), 195 (×4).", "Along (ζ, ζ, ζ), ζ = 0: as above; ζ = 1/4*: 47 (×2), 61, 69 (×2), 73, 80 (×3), 86, 87 (×2), 114 (×2), 116, 129 (×2), 136, 148 (×2), 157, 161 (×2), 168 (×2), 170, 174, 176 (×2), 178, 181 (×2), 184, 197, 197 (×2); ζ = 1/2: 82 (×4), 83 (×4), 83 (×4), 111 (×4), 125 (×4), 161 (×4), 170 (×4), 174 (×4), 198 (×4).", "In PBEsol the crystal relaxed again into space group Pa-3, with a volume 11% smaller than its ground state's. So a difference from a value for the ground state's structure may be partly the structure's."], "on_the_method": {"caveats": ["Harmonic phonons with PBEsol, by frozen waves at 4 distinct wavevectors, interpolated by phonopy from a superlattice that is at least 12 Å across. The crystal was first relaxed again in that method, from 21.87 to 19.40 Å³ per atom (11% less than in r²SCAN+rVV10) and space group Pa-3. That method has no dispersion forces, so the low modes that move whole layers, chains or molecules are unsure."]}}, "run_times": {"this_calculation": ["PBEsol single point, 2 runs (12 atoms): 6 s (432 k-points) and 8 s (36 k-points) on 4 vCPUs.", "PBEsol single point, 16 runs: from 17 s (12 atoms, 432 k-points) to 93 s (24 atoms, 216 k-points) on 16 vCPUs, summing to 12 min.", "PBEsol relaxation, 3 runs (12 atoms): from 31 s (200 k-points, 6 steps) to 58 s (150 k-points, 23 steps) on 16 vCPUs (AMD EPYC), summing to 2.2 min.", "phonopy, phonon spectrum and thermal properties from given force constants (12 atoms): 1 s on 4 vCPUs (AMD EPYC).", "phonopy, phonon dispersion from given force constants (12 atoms): 1 s on 4 vCPUs (AMD EPYC).", "Together these used 3.7 vCPU-hours."]}}